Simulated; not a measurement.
{"formula": "Na2Zn3(SeO3)4·2H2O", "space_group": "C2/c", "property": "electric field gradients and quadrupole couplings", "method": {"name": "r²SCAN+rVV10", "program": "dft", "known_error": "In our tests on 74 crystals, 83 quadrupole couplings of various elements lay typically 10% from the measured ones, and within 25% four times in five, though small ones can be far off."}, "notes": ["The gradients are for atoms at rest. Vzz is the tensor's principal value of largest size. A coupling is the size of eQVzz/h, for the isotope's tabulated quadrupole moment Q (Stone, IAEA, INDC(NDS)-0833, 2021). A site's number counts its element's sites in the structure's order.", "Our tests had no ²H. Where water or a CH₃, NH₃ or NH₄ group turns, a measured coupling is an average, and can be far smaller.", "The remaining notes are on the crystal's structure and ground state.", "The gap in r²SCAN+rVV10 is typically 20 to 30% too narrow, by our tests."], "caution": "Some of these results are doubtful; see the notes after them.", "values": {"sites": {"Na": {"Vzz_1e21_V_per_m2": 0.75, "asymmetry": 0.32, "Vzz_axis": "towards a neighbouring H", "isotope": "23Na", "quadrupole_coupling_size_MHz": 1.9, "highest_NQR_line_MHz": 0.964}, "Zn1": {"Vzz_1e21_V_per_m2": -2.79, "asymmetry": 0.53, "isotope": "67Zn", "quadrupole_coupling_size_MHz": 8.22, "highest_NQR_line_MHz": 2.35}, "Zn2": {"Vzz_1e21_V_per_m2": 2.59, "asymmetry": 0.63, "isotope": "67Zn", "quadrupole_coupling_size_MHz": 7.64, "highest_NQR_line_MHz": 2.15}, "H1": {"Vzz_1e21_V_per_m2": 3.45, "asymmetry": 0.12, "isotope": "2H", "quadrupole_coupling_size_MHz": 0.238, "highest_NQR_line_MHz": 0.186}, "H2": {"Vzz_1e21_V_per_m2": 3.85, "asymmetry": 0.09, "isotope": "2H", "quadrupole_coupling_size_MHz": 0.266, "highest_NQR_line_MHz": 0.205}, "Se1": {"Vzz_1e21_V_per_m2": -35.8, "asymmetry": 0.15}, "Se2": {"Vzz_1e21_V_per_m2": -35.8, "asymmetry": 0.08}, "O1": {"Vzz_1e21_V_per_m2": 12.4, "asymmetry": 0.57, "isotope": "17O", "quadrupole_coupling_size_MHz": 7.7, "highest_NQR_line_MHz": 2.19}, "O2": {"Vzz_1e21_V_per_m2": 13.3, "asymmetry": 0.41, "isotope": "17O", "quadrupole_coupling_size_MHz": 8.22, "highest_NQR_line_MHz": 2.39}, "O3": {"Vzz_1e21_V_per_m2": 13.7, "asymmetry": 0.2, "isotope": "17O", "quadrupole_coupling_size_MHz": 8.46, "highest_NQR_line_MHz": 2.52}, "O4": {"Vzz_1e21_V_per_m2": 13.6, "asymmetry": 0.18, "isotope": "17O", "quadrupole_coupling_size_MHz": 8.45, "highest_NQR_line_MHz": 2.52}, "O5": {"Vzz_1e21_V_per_m2": 13.4, "asymmetry": 0.12, "isotope": "17O", "quadrupole_coupling_size_MHz": 8.32, "highest_NQR_line_MHz": 2.49}, "O6": {"Vzz_1e21_V_per_m2": 13.4, "asymmetry": 0.21, "isotope": "17O", "quadrupole_coupling_size_MHz": 8.31, "highest_NQR_line_MHz": 2.47}, "O7": {"Vzz_1e21_V_per_m2": -13.4, "asymmetry": 0.86, "isotope": "17O", "quadrupole_coupling_size_MHz": 8.29, "highest_NQR_line_MHz": 2.24}}}, "structure": {"cell": {"a": 14.534, "b": 6.475, "c": 14.815, "beta": 102.2}, "sites": [["Na", "8f", 0.1165, 0.1516, 0.4764], ["Zn", "4e", 0, 0.1553, 0.25], ["Zn", "8f", 0.0126, 0.342, 0.8806], ["H", "8f", 0.2015, 0.5007, 0.8827], ["H", "8f", 0.2307, 0.2715, 0.3824], ["Se", "8f", 0.1108, 0.3158, 0.0993], ["Se", "8f", 0.1561, 0.1363, 0.7604], ["O", "8f", 0.0085, 0.3436, 0.1438], ["O", "8f", 0.0581, 0.0913, 0.6746], ["O", "8f", 0.0689, 0.1976, -0.0029], ["O", "8f", 0.1141, 0.4329, 0.5735], ["O", "8f", 0.1195, 0.3419, 0.8151], ["O", "8f", 0.1384, 0.074, 0.3228], ["O", "8f", 0.2565, 0.1029, 0.5812]], "relaxed_in": "r²SCAN+rVV10", "starting_structure": "a calculated one from the Materials Project"}, "ground_state": {"method": "r²SCAN+rVV10", "program": "dft", "energy_above_hull_meV_per_atom": 7, "magnetic_order": "none"}, "notes_on_the_results": {"notes": ["Where the asymmetry is near 1, Vzz's sign and axis say little."]}, "run_times": {"this_property": ["r²SCAN+rVV10 single point with electric field gradients (54 atoms, 72 k-points): 45 s on 16 vCPUs (AMD EPYC)."]}}